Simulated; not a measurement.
{"formula": "CaMg5Rh6", "space_group": "Immm", "property": "orbital make-up of the electronic states", "method": {"name": "r²SCAN, with Löwdin's projections of the states", "program": "our DFT code", "known_error": "In our tests on 61 crystals, our DFT code and VASP agreed within 0.05 eV on a centre and 1 point on a share nine times in ten, but another choice of orbitals often changes a share by 10 to 60% of itself, and typically moves a centre by 0.1 eV, or by 0.3 for an early metal's d and 0.7 for a metal's p."}, "notes": ["Our DFT code projects the states on free atoms' orbitals, made orthogonal by Löwdin's method, and our own script averages over energy, so counts and shares are approximate.", "A shell's centre is the mean energy of the middle 80% of its filled states, over all its element's atoms, and its marks are the means around their 10% and 90% points. Its count includes its share of the bonds, so a formally empty shell has one too.", "Energies are from the Fermi level, and states are counted down to −12 eV. A shell may have gaps between its marks, so its centre is a mean and needn't be a level. Weight in a distant band can pull a mark far out, and the centre too.", "Densities of states are of both spins, and are converged to about 5%, except beside narrow peaks and in dips. Those at the Fermi level are averaged over about 0.1 eV, so beside a steep edge they take in its tail.", "The rest of the states lies in shells that aren't named, such as most elements' outer s, or in no orbital, as between the atoms. Most metals' empty p shells aren't projected on, so their neighbours' counts and shares take in part of that weight.", "The empty d shell of Ca is projected on for the shares, and not for the counts.", "The d shell of Ca is wide enough to take in part of the neighbours' states, so its weight at the Fermi level can be too high."], "structure": {"cell": {"a": 4.437, "b": 6.303, "c": 13.312}, "sites": [["Ca", "2a", 0, 0, 0], ["Mg", "2d", 0.5, 0, 0.5], ["Mg", "4i", 0, 0, 0.3309], ["Mg", "4j", 0.5, 0, 0.166], ["Rh", "4h", 0, 0.233, 0.5], ["Rh", "8l", 0, 0.2589, 0.1713]], "relaxed_in": "r²SCAN", "starting_structure": "a calculated one from the Alexandria database"}, "values": {"filled_shells": {"Rh 4d": {"electrons_per_atom": 8.9, "centre_eV": -1.69, "lower_mark_eV": -3.1, "upper_mark_eV": -0.5}}, "states_at_the_fermi_level_per_eV_per_atom": 0.48, "mean_states_per_eV_per_atom_in_ranges_from_the_fermi_level": {"−1.5 to 0 eV": 1.56, "−0.3 to 0 eV": 0.61, "0 to 0.3 eV": 0.44, "0 to 1.5 eV": 0.28}, "shares_at_the_fermi_level_percent": {"Rh 4d": 65, "Ca 3d": 3, "the rest": 32}, "states_at_the_fermi_level_per_eV_per_atom_of_its_element": {"Ca 3d": 0.19, "Rh 4d": 0.62}}, "ground_state": {"method": "r²SCAN", "program": "our DFT code", "energy_above_hull_meV_per_atom": 56, "magnetic_order": "none"}, "notes_on_the_results": {"notes": ["Within 1.5 eV of the Fermi level the density of states, per eV and atom and averaged over about 0.1 eV, is highest (2.15) at −1.00 eV. It stays above half of that from −1.83 to −0.33 eV, which reaches beyond those 1.5 eV. Within 1.5 eV of the Fermi level it is lowest (0.14) at +1.35 eV."]}, "run_times": {"this_property": ["Our DFT code, r²SCAN single point with density of states, 2 runs (12 atoms, 9×9×9 k-mesh, 16×16×16 k-mesh for the density of states): 85 to 93 s each on 16 vCPUs (Intel Xeon).", "Of these, the runs added for the analysis of the shells (methods run: r²SCAN) used 25 vCPU-minutes.", "Of these, the runs added for the analysis of the Fermi level (methods run: r²SCAN) used 23 vCPU-minutes.", "A calculation may also rest on runs that weren't added for it."]}}